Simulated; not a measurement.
{"formula": "Mn2Mo3O8", "space_group": "P6_3mc", "property": "each d shell's own U and V, and the gap and moments with them", "method": {"name": "linear response for U and V, starting from the crystal as relaxed in r²SCAN+U (U = 1.7 eV on Mn and 2.7 eV on Mo)", "program": "dft", "settings": {"element": "Mn"}, "run_in": "PBEsol+U+V", "as_run": ["The DFT code calculated U and V by linear response in PBEsol, in the ground state's magnetic order and with no atom moved, and repeated that until they were self-consistent."], "by_quantity": ["band gap, spin moment of Mn: PBEsol with its own U and V"], "in_general": "U, the repulsion within a d shell, and V, that with the ligands' p shells, come from their occupations' response to shifted levels, self-consistently in PBEsol, on the ground state's structure and magnetic order. A U belongs to its functional and orbitals, here the 2+ ions'. Gaps missed measured ones by 0.7 eV on average. A 3d oxide's valence top can be falsely O p, as in LiCoO₂. The DFT code calculates the states, their responses and each U and V. Our own scripts take means, gaps and orbitals' shares from its outputs, and the middle of any V that it gives only as a range.", "caveats": ["U and V are calculated, but the orbitals on which they act were chosen here partly for giving gaps nearer to some measured ones, perhaps including this crystal's."]}, "notes": ["The DFT code calculated U and V by linear response in PBEsol, in the ground state's magnetic order and with no atom moved, and repeated that until they were self-consistent."], "structure": {"cell": {"a": 5.799, "c": 10.303}, "sites": [["Mn", "2b", "1/3", "2/3", 0], ["Mn", "2b", "1/3", "2/3", 0.4381], ["Mo", "6c", 0.1453, 0.8547, 0.7021], ["O", "2a", 0, 0, 0.0637], ["O", "2b", "1/3", "2/3", 0.8031], ["O", "6c", 0.1644, 0.8356, 0.3159], ["O", "6c", 0.4876, 0.5124, 0.5929]], "relaxed_in": "r²SCAN+U (U = 1.7 eV on Mn and 2.7 eV on Mo)", "starting_structure": "a measured one from the Crystallography Open Database"}, "values": {"mean_U_by_linear_response_in_eV": 7.02, "mean_V_to_the_ligands_by_linear_response_in_eV": 1.13, "band_gap_by_PBEsol+U+V_in_eV": 2.89, "largest_moment_of_an_atom_by_PBEsol+U+V_in_μB": 4.2, "d_share_of_the_valence-band_top_by_PBEsol+U+V_in_%": 64}, "notes_on_the_results": {"notes": ["U: Mn1 7.03, Mn2 7.00 and Mo 4.60 eV. V: Mn–O 1.23 eV at 2.03 Å and 0.90 eV at 2.22 Å, with 1.22 eV at lengths between; Mo–O 1.02 eV at 1.96 Å and 1.04 eV at 2.16 Å, with 0.74 to 1.08 eV at lengths between.", "Raising the d levels of one Mn atom drives electrons out of its shell at 0.0446 per eV with the potential held, and at 0.0346 once the other electrons have responded, on average over the Mn atoms. U is roughly the difference of those two rates' reciprocals.", "Occupations of the natural d orbitals, out of 1: Mn1, 5.17 electrons, majority 0.99 × 5 and minority 0.06 × 3, 0.02 × 2; Mn2, 5.16 electrons, majority 0.99 × 5 and minority 0.07 × 2, 0.02 × 3; Mo, 4.17 electrons, 0.62, 0.56, 0.34, 0.31, 0.26 of each spin.", "Band gap: U and V give 2.89 eV, the same U alone gives 2.55 eV, and plain PBEsol gives 0.95 eV.", "Moments within atomic spheres, with U and V, with the same U alone and with neither, in turn: Mn1 4.06, 4.08 and 3.82; Mn2 4.20, 4.22 and 3.97 μB.", "Within 0.3 eV of the k-mesh's band edges, the valence band is 59% Mo d, 32% O p and 5% Mn d, and the conduction band 75% Mo d and 20% O p. Here d is counted on the 2+ ions' orbitals."]}, "run_times": {"this_calculation": ["PBEsol+U+V self-consistent Hubbard parameters by DFPT with ground states and bands (26 atoms, 2×2×2 k-mesh, 4-point q-mesh, spin-polarised): 13 min on 32 vCPUs (Intel Xeon)."]}}